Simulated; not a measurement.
{"formula": "RbLi2P", "space_group": "Pmmn", "property": "Bader charges", "method": {"name": "r²SCAN, with Bader's analysis of the density", "program": "our DFT code", "known_error": "In our tests on over 100 crystals, our DFT code's and VASP's mean charges of an element differed by 0.01 e in the median, and by about 0.3 e at most, in perchlorates, where our DFT code's match a calculation with all the electrons."}, "notes": ["A Bader charge is not an oxidation state: in a salt it's usually smaller, and in an alloy it also counts how the atoms share the space.", "Our own script averages the atoms' charges, and gives any maximum of the density on a bond between two like atoms of a non-metal or metalloid to those atoms.", "The remaining notes are on the crystal's structure and ground state.", "The gap in r²SCAN is typically 20 to 30% too narrow, by our tests."], "structure": {"origin_choice": 2, "cell": {"a": 4.341, "b": 6.784, "c": 6.348}, "sites": [["Rb", "2a", 0.25, 0.25, 0.0949], ["Li", "4e", 0.25, 0.0624, 0.5836], ["P", "2b", 0.25, 0.75, 0.3665]], "relaxed_in": "r²SCAN", "starting_structure": "a calculated one, made by putting other elements into a structure from the Materials Project or the Crystallography Open Database and relaxing it with the learned potential PET-OMat"}, "values": {"mean_charges_e": {"Rb": 0.71, "Li": 0.85, "P": -2.41}, "mean_basin_volumes_Å3": {"Rb": 32.2, "Li": 4.0, "P": 53.2}}, "ground_state": {"method": "r²SCAN", "program": "our DFT code", "energy_above_hull_meV_per_atom": 0, "magnetic_order": "none"}, "run_times": {"this_property": ["Our DFT code, r²SCAN single point with Bader charges (8 atoms, 192 k-points): 10 s on 4 vCPUs (Intel Xeon)."]}}